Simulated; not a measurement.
{"formula": "YMgGa3", "space_group": "Cmcm", "property": "Bader charges", "method": {"name": "r²SCAN, with Bader's analysis of the density", "program": "our DFT code", "known_error": "In our tests on over 100 crystals, our DFT code's and VASP's mean charges of an element differed by 0.01 e in the median, and by about 0.3 e at most, in perchlorates, where our DFT code's match a calculation with all the electrons."}, "notes": ["Sites are numbered by element in the order of the structure's list, and are given only where an element's atoms differ by 0.05 e or more.", "A Bader charge is not an oxidation state: in a salt it's usually smaller, and in an alloy it also counts how the atoms share the space.", "Our own script averages the atoms' charges, and gives any maximum of the density on a bond between two like atoms of a non-metal or metalloid to those atoms.", "Electrons between the atoms, as in an electride, count as an atom's unless the density has a maximum there."], "structure": {"cell": {"a": 4.124, "b": 24.029, "c": 4.144}, "sites": [["Y", "4c", 0, 0.0761, 0.25], ["Mg", "4c", 0, 0.7942, 0.25], ["Ga", "4c", 0, 0.3744, 0.25], ["Ga", "4c", 0, 0.475, 0.25], ["Ga", "4c", 0, 0.6815, 0.25]], "relaxed_in": "r²SCAN", "starting_structure": "a calculated one from the Alexandria database"}, "values": {"mean_charges_e": {"Y": 1.65, "Mg": 1.54, "Ga": -1.06}, "charges_of_unlike_sites_e": {"Ga1": -1.06, "Ga2": -0.82, "Ga3": -1.3}, "mean_basin_volumes_Å3": {"Y": 16.9, "Mg": 7.4, "Ga": 26.1}}, "ground_state": {"method": "r²SCAN", "program": "our DFT code", "energy_above_hull_meV_per_atom": 6, "magnetic_order": "none"}, "run_times": {"this_property": ["Our DFT code, r²SCAN single point with Bader charges (10 atoms, 480 k-points): 43 s on 4 vCPUs (AMD EPYC)."]}}